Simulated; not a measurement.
{"formula": "GdScO3", "space_group": "Pnma", "property": "magnetic order and moments", "units": {"net spin moment": "μB per formula unit", "spin moment of Gd": "μB"}, "notes": ["An atom's calculated moment is the spin within a sphere whose radius is about 0.4 of its shortest bond. That isn't what is measured: in an ionic crystal it leaves out part of the ion's spin, a tenth in one test. So no difference from a measured moment is worked out.", "The measured volume is a single paper's, mostly at room temperature, and other papers' can differ from it by 1 or 2%.", "A ground state's magnetic order is among collinear orders.", "A ground state's net spin moment is of the spins alone.", "A ground state's spin moment of Gd is of the spin within an atomic sphere.", "A hybrid's magnetic order is among a few collinear orders from r²SCAN's search.", "The starting structure is a measured one from the Crystallography Open Database, with 20 atoms in the primitive cell.", "Each ground state has the lowest of a few collinear magnetic orders, which needn't be the real crystal's.", "A method without structure_from relaxed the crystal itself. Its time sums all of its runs on this crystal, with any search of magnetic orders. A method with structure_from starts from that ground state, whose runs its time leaves out, and so does one with relaxed_again_from, which then relaxes the crystal by its own method. Runs on elements and free atoms, which many crystals share, are mostly left out too. Machines differ, so like runs' times can differ severalfold. K-points are counted before symmetry."], "calculated": {"the local density approximation": [{"method": "LDA", "program": "our DFT code", "qualified_as": {"net spin moment": "in its own antiferromagnetic order"}, "values": {"magnetic order": "antiferromagnetic", "net spin moment": 0.0, "spin moment of Gd": 6.75}, "vCPU_hours": 1.3, "longest_run": "Our DFT code, LDA single point (20 atoms, 180 k-points, spin-polarised): 67 s on 16 vCPUs (Intel Xeon)"}], "GGAs": [{"method": "AM05", "program": "VASP 6.6.1", "qualified_as": {"net spin moment": "in its own antiferromagnetic order"}, "values": {"magnetic order": "antiferromagnetic", "net spin moment": 0.0, "spin moment of Gd": 6.78}}, {"method": "BLYP", "program": "our DFT code", "qualified_as": {"net spin moment": "in its own antiferromagnetic order"}, "values": {"magnetic order": "antiferromagnetic", "net spin moment": 0.0, "spin moment of Gd": 6.79}, "vCPU_hours": 1.1, "longest_run": "Our DFT code, BLYP single point (20 atoms, 150 k-points, spin-polarised): 66 s on 4 vCPUs (AMD EPYC)"}, {"method": "PBE", "program": "VASP 6.6.1", "qualified_as": {"net spin moment": "in its own antiferromagnetic order"}, "values": {"magnetic order": "antiferromagnetic", "net spin moment": 0.0, "spin moment of Gd": 6.79}}, {"method": "PBE", "program": "our DFT code", "qualified_as": {"net spin moment": "in its own antiferromagnetic order"}, "values": {"magnetic order": "antiferromagnetic", "net spin moment": 0.0, "spin moment of Gd": 6.79}, "vCPU_hours": 1.1, "longest_run": "Our DFT code, PBE single point (20 atoms, 150 k-points, spin-polarised): 64 s on 4 vCPUs (AMD EPYC)"}, {"method": "PBEsol", "program": "our DFT code", "qualified_as": {"net spin moment": "in its own antiferromagnetic order"}, "values": {"magnetic order": "antiferromagnetic", "net spin moment": 0.0, "spin moment of Gd": 6.77}, "vCPU_hours": 0.85, "longest_run": "Our DFT code, PBEsol single point (20 atoms, 150 k-points, spin-polarised): 56 s on 4 vCPUs (AMD EPYC)"}, {"method": "PBEsol", "program": "VASP 6.6.1", "qualified_as": {"net spin moment": "in its own antiferromagnetic order"}, "values": {"magnetic order": "antiferromagnetic", "net spin moment": 0.0, "spin moment of Gd": 6.77}}, {"method": "revPBE", "program": "our DFT code", "qualified_as": {"net spin moment": "in its own antiferromagnetic order"}, "values": {"magnetic order": "antiferromagnetic", "net spin moment": 0.0, "spin moment of Gd": 6.79}, "vCPU_hours": 0.96, "longest_run": "Our DFT code, revPBE single point (20 atoms, 150 k-points, spin-polarised): 85 s on 4 vCPUs (Intel Xeon)"}, {"method": "RPBE", "program": "our DFT code", "qualified_as": {"net spin moment": "in its own antiferromagnetic order"}, "values": {"magnetic order": "antiferromagnetic", "net spin moment": 0.0, "spin moment of Gd": 6.8}, "vCPU_hours": 1.5, "longest_run": "Our DFT code, RPBE single point (20 atoms, 150 k-points, spin-polarised): 76 s on 16 vCPUs (AMD EPYC)"}], "GGAs with dispersion forces": [{"method": "BEEF-vdW", "program": "VASP 6.6.1", "qualified_as": {"net spin moment": "in its own antiferromagnetic order"}, "caution": "Some of these results are doubtful; see the notes after them.", "values": {"magnetic order": "antiferromagnetic", "net spin moment": 0.0, "spin moment of Gd": 6.82}, "notes_on_the_results": {"notes": ["The order that is lowest in the list has no final run to set against this one, so the pattern of the opposed spins is in doubt."]}}, {"method": "optB86b-vdW", "program": "VASP 6.6.1", "qualified_as": {"net spin moment": "in its own antiferromagnetic order"}, "values": {"magnetic order": "antiferromagnetic", "net spin moment": 0.0, "spin moment of Gd": 6.79}}, {"method": "optB88-vdW", "program": "VASP 6.6.1", "qualified_as": {"net spin moment": "in its own antiferromagnetic order"}, "values": {"magnetic order": "antiferromagnetic", "net spin moment": 0.0, "spin moment of Gd": 6.79}}, {"method": "PBE+D3", "program": "our DFT code", "qualified_as": {"net spin moment": "in its own antiferromagnetic order"}, "values": {"magnetic order": "antiferromagnetic", "net spin moment": 0.0, "spin moment of Gd": 6.78}, "vCPU_hours": 1.2, "longest_run": "Our DFT code, PBE+D3 single point (20 atoms, 150 k-points, spin-polarised): 71 s on 16 vCPUs (AMD EPYC)"}, {"method": "rev-vdW-DF2", "program": "VASP 6.6.1", "qualified_as": {"net spin moment": "in its own antiferromagnetic order"}, "values": {"magnetic order": "antiferromagnetic", "net spin moment": 0.0, "spin moment of Gd": 6.79}}, {"method": "revPBE+D3", "program": "our DFT code", "qualified_as": {"net spin moment": "in its own antiferromagnetic order"}, "values": {"magnetic order": "antiferromagnetic", "net spin moment": 0.0, "spin moment of Gd": 6.78}, "vCPU_hours": 0.98, "longest_run": "Our DFT code, revPBE+D3 single point (20 atoms, 150 k-points, spin-polarised): 83 s on 4 vCPUs (Intel Xeon)"}, {"method": "rVV10", "program": "VASP 6.6.1", "qualified_as": {"net spin moment": "in its own antiferromagnetic order"}, "values": {"magnetic order": "antiferromagnetic", "net spin moment": 0.0, "spin moment of Gd": 6.78}}, {"method": "vdW-DF-cx", "program": "VASP 6.6.1", "qualified_as": {"net spin moment": "in its own antiferromagnetic order"}, "values": {"magnetic order": "antiferromagnetic", "net spin moment": 0.0, "spin moment of Gd": 6.79}}, {"method": "vdW-DF2", "program": "VASP 6.6.1", "qualified_as": {"net spin moment": "in its own antiferromagnetic order"}, "values": {"magnetic order": "antiferromagnetic", "net spin moment": 0.0, "spin moment of Gd": 6.8}}, {"method": "vdW-DF3-opt2", "program": "VASP 6.6.1", "qualified_as": {"net spin moment": "in its own antiferromagnetic order"}, "values": {"magnetic order": "antiferromagnetic", "net spin moment": 0.0, "spin moment of Gd": 6.79}}], "meta-GGAs": [{"method": "LAK", "program": "VASP 6.6.1", "qualified_as": {"net spin moment": "in its own antiferromagnetic order"}, "values": {"magnetic order": "antiferromagnetic", "net spin moment": 0.0, "spin moment of Gd": 6.91}}, {"method": "r²SCAN", "program": "our DFT code", "qualified_as": {"net spin moment": "in its own antiferromagnetic order"}, "values": {"magnetic order": "antiferromagnetic", "net spin moment": 0.0, "spin moment of Gd": 6.85}, "vCPU_hours": 1.8, "longest_run": "Our DFT code, r²SCAN single point (20 atoms, 150 k-points, spin-polarised): 81 s on 16 vCPUs (Intel Xeon)"}, {"method": "r²SCAN", "program": "VASP 6.6.1", "qualified_as": {"net spin moment": "in its own antiferromagnetic order"}, "values": {"magnetic order": "antiferromagnetic", "net spin moment": 0.0, "spin moment of Gd": 6.85}}, {"method": "r²SCAN", "program": "ABINIT 10.8.3", "qualified_as": {"net spin moment": "in its own antiferromagnetic order"}, "values": {"magnetic order": "antiferromagnetic", "net spin moment": 0.0, "spin moment of Gd": 6.69}}, {"method": "r²SCAN+D3", "program": "our DFT code", "qualified_as": {"net spin moment": "in its own antiferromagnetic order"}, "values": {"magnetic order": "antiferromagnetic", "net spin moment": 0.0, "spin moment of Gd": 6.85}, "vCPU_hours": 1.8, "longest_run": "Our DFT code, r²SCAN+D3 single point (20 atoms, 150 k-points, spin-polarised): 48 s on 16 vCPUs (AMD EPYC)"}, {"method": "r²SCAN+D4", "program": "our DFT code", "qualified_as": {"net spin moment": "in its own antiferromagnetic order"}, "values": {"magnetic order": "antiferromagnetic", "net spin moment": 0.0, "spin moment of Gd": 6.85}, "vCPU_hours": 1.6, "longest_run": "Our DFT code, r²SCAN+D4 single point with band energies (20 atoms, 150 k-points, bands at 74 k-points, spin-polarised): 50 s on 16 vCPUs (AMD EPYC)"}, {"method": "r²SCAN+rVV10", "program": "our DFT code", "qualified_as": {"net spin moment": "in its own antiferromagnetic order"}, "values": {"magnetic order": "antiferromagnetic", "net spin moment": 0.0, "spin moment of Gd": 6.85}, "vCPU_hours": 1.6, "longest_run": "Our DFT code, r²SCAN+rVV10 single point (40 atoms, 16 k-points, spin-polarised, light settings): 57 s on 16 vCPUs (AMD EPYC)"}], "functionals with a Hubbard U": [{"method": "PBEsol with its own U and V", "program": "our DFT code", "structure_from": "r²SCAN", "calculation": "linear response for U and V", "magnetic_order_of_its_ground_state": "antiferromagnetic", "values": {"spin moment of Gd": 6.78}, "vCPU_hours": 1.2, "longest_run": "Our DFT code, PBEsol+U+V self-consistent Hubbard parameters by DFPT with ground states and bands (20 atoms, 8 k-points, 4-point q-mesh, spin-polarised): 4.5 min on 16 vCPUs (AMD EPYC)"}, {"method": "r²SCAN with its own U and V", "program": "our DFT code", "structure_from": "r²SCAN", "calculation": "linear response for U and V in r²SCAN", "magnetic_order_of_its_ground_state": "antiferromagnetic", "values": {"spin moment of Gd": 6.85}, "vCPU_hours": 73, "longest_run": "Our DFT code, r²SCAN+U+V self-consistent Hubbard parameters by finite-difference linear response in the cell and a supercell, with ground states and bands (160 atoms, 2 k-points, spin-polarised): 73 min on 60 vCPUs (AMD EPYC)"}], "hybrid functionals": [{"method": "B3LYP", "program": "our DFT code", "qualified_as": {"magnetic order": "undecided", "net spin moment": "in its own antiferromagnetic order"}, "values": {"magnetic order": "antiferromagnetic", "net spin moment": 0.0, "spin moment of Gd": 6.86}, "vCPU_hours": 5.1, "longest_run": "Our DFT code, B3LYP single point (20 atoms, 18 k-points, spin-polarised): 3.3 min on 16 vCPUs (AMD EPYC)"}, {"method": "HSE06", "program": "our DFT code", "qualified_as": {"magnetic order": "undecided", "net spin moment": "in its own antiferromagnetic order"}, "values": {"magnetic order": "antiferromagnetic", "net spin moment": 0.0, "spin moment of Gd": 6.86}, "vCPU_hours": 4.7, "longest_run": "Our DFT code, HSE06 single point (20 atoms, 18 k-points, spin-polarised): 3.0 min on 16 vCPUs (Intel Xeon)"}, {"method": "HSE06+D3", "program": "our DFT code", "qualified_as": {"net spin moment": "in its own antiferromagnetic order"}, "values": {"magnetic order": "antiferromagnetic", "net spin moment": 0.0, "spin moment of Gd": 6.86}, "vCPU_hours": 5.9, "longest_run": "Our DFT code, HSE06+D3 relaxation (20 atoms, 18 k-points, spin-polarised, 6 steps): 4.3 min on 16 vCPUs (Intel Xeon)"}, {"method": "HSEsol", "program": "our DFT code", "qualified_as": {"net spin moment": "in its own antiferromagnetic order"}, "values": {"magnetic order": "antiferromagnetic", "net spin moment": 0.0, "spin moment of Gd": 6.86}, "vCPU_hours": 6.7, "longest_run": "Our DFT code, HSEsol relaxation (20 atoms, 18 k-points, spin-polarised, 6 steps): 6.1 min on 16 vCPUs (AMD EPYC)"}, {"method": "PBE0", "program": "our DFT code", "qualified_as": {"magnetic order": "undecided", "net spin moment": "in its own antiferromagnetic order"}, "values": {"magnetic order": "antiferromagnetic", "net spin moment": 0.0, "spin moment of Gd": 6.86}, "vCPU_hours": 4.3, "longest_run": "Our DFT code, PBE0 relaxation (20 atoms, 18 k-points, spin-polarised, 4 steps): 1.9 min on 16 vCPUs (Intel Xeon)"}, {"method": "r²SCAN0", "program": "our DFT code", "qualified_as": {"magnetic order": "undecided", "net spin moment": "in its own antiferromagnetic order"}, "values": {"magnetic order": "antiferromagnetic", "net spin moment": 0.0, "spin moment of Gd": 6.89}, "vCPU_hours": 5.7, "longest_run": "Our DFT code, r²SCAN0 relaxation (20 atoms, 18 k-points, spin-polarised, 5 steps): 3.0 min on 16 vCPUs (Intel Xeon)"}, {"method": "r²SCANh", "program": "our DFT code", "qualified_as": {"net spin moment": "in its own antiferromagnetic order"}, "values": {"magnetic order": "antiferromagnetic", "net spin moment": 0.0, "spin moment of Gd": 6.87}, "vCPU_hours": 4.5, "longest_run": "Our DFT code, r²SCANh single point (20 atoms, 18 k-points, spin-polarised): 3.1 min on 16 vCPUs (AMD EPYC)"}]}, "without_a_value": [{"methods": ["SCAN in VASP"], "why": "Our set-up doesn't run it."}, {"methods": ["revTPSS in VASP"], "why": "Our set-up doesn't run it."}, {"methods": ["MS2 in VASP"], "why": "Our set-up doesn't run it."}, {"methods": ["r²SCAN-L in VASP"], "why": "Our set-up doesn't run it."}, {"methods": ["OFR2 in VASP"], "why": "Our set-up doesn't run it."}]}